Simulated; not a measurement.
{"formula": "La3CoWO6S3", "space_group": "P6_3/m", "property": "point defect", "of": {"defect": "W vacancy"}, "method": {"name": "HSE06 supercell at one k-point, with the atoms held where r²SCAN left them after a search in PBEsol, and corrected for its size", "program": "VASP 6.6.1, with our DFT code for the band gap and the permittivities, and pydefect 0.10.1 for the correction", "known_error": "This sort of defect wasn't checked systematically, but donors' levels deeper than 0.1 eV were 0.3 eV from measured ones on average, and anion vacancies' 0.5 eV; it binds localised holes less deeply than our study in r²SCAN, by up to 2 eV in the widest gaps."}, "notes": ["Charges from +2 to −6 were calculated, in a supercell of 84 atoms whose images lie 10.9 Å apart. There, at one mean-value k-point, away from Γ, VASP relaxed 24 defect structures with PBEsol, and then, with r²SCAN, the best at each charge that the defect held. A relaxation stops, often at its first step in the second functional, once it is predicted to gain under 4 meV more in the first or 8 meV in the second, and that gain is counted. One that runs out of steps may have up to 50 meV left. The size correction (after Kumagai and Oba) uses a static permittivity of 22 to 25 by axis.", "VASP then ran HSE06 on four of the defect's structures and on the perfect cell, with the atoms held. Those are the states that were stable in r²SCAN or might become so, and the hybrid hasn't tested any other charge. The valence-band top is the perfect cell's highest level, moved by r²SCAN's step from its k-point to the true top, and the gap of 2.0 eV is HSE06's by our DFT code. These values leave out spin–orbit coupling, which hardly changes the ground state's gap.", "Only the nearest neighbours are listed, so longer bonds may be left out. The host's Co may turn high-spin beside a defect, which wasn't sought, so lower states may have been missed.", "HSE06 may make the gap of a non-magnetic compound of Co far too wide, as it does pyrite's by over 1 eV, so levels may lie nearer one edge or both than is given.", "The remaining notes are on the crystal's structure and ground state.", "The gap in r²SCAN is typically 20 to 30% too narrow, by our tests."], "caution": "Some of these results are doubtful; see the notes after them.", "values": {"host_band_gap_eV": 1.98}, "structure": {"cell": {"a": 9.385, "c": 5.539}, "sites": [["La", "6h", 0.4055, 0.09, 0.25], ["Co", "2b", 0, 0, 0], ["W", "2c", "1/3", "2/3", 0.25], ["O", "12i", 0.1626, 0.5265, 0.0259], ["S", "6h", 0.0441, 0.8318, 0.25]], "relaxed_in": "r²SCAN", "starting_structure": "a calculated one from the Alexandria database"}, "ground_state": {"method": "r²SCAN", "program": "our DFT code", "energy_above_hull_meV_per_atom": 0, "magnetic_order": "none"}, "notes_on_the_results": {"notes": ["The study in r²SCAN has these doubts. At a charge of 0 no state was found that holds the hole tightly, but it may well trap itself on Co, so that charge's energy and levels aren't settled. At a charge of −1 no state was found that holds the hole tightly, but it may well trap itself on Co, so that charge's energy and levels aren't settled. By this method a hole also traps itself in the perfect crystal, by 0.32 eV, so no more than the rest of its depth binds it to the defect. Whether a charge more positive than −4 is stable isn't known, since that turns on an energy that this method can't give. The hybrid ran only on its structures, so a level beside a charge of 0 and −1 isn't settled here either.", "As the Fermi level rises through the gap, the defect's charge seems to go from 0 to −1, then −2, then −4, then −6. (0/−1) isn't settled: at a charge of 0, a further hole may well be held like the one before it, but this method can't show by how much. (−1/−2) isn't settled: at a charge of −1, its hole might trap itself in so polar a crystal, and no distortion that would trap it was calculated. (−2/−4) isn't settled: at a charge of −3, its hole might trap itself in so polar a crystal, and no distortion that would trap it was calculated. Whatever that state's energy, the charges −2 and −4 cross 0.64 eV above the valence-band top and 1.34 eV below the conduction-band bottom. The charge of −2 may not be stable at all, since the state at a charge of −3 may lie lower. (−4/−6) isn't settled: at a charge of −5, the study in r²SCAN, with self-interaction taken out, traps its hole, and the hybrid binds it less than that study does, and by under 0.6 eV if at all, on a structure from that study. Whatever that state's energy, the charges −4 and −6 cross 0.69 eV above the valence-band top and 1.29 eV below the conduction-band bottom. The charge of −4 may not be stable at all, since the state at a charge of −5 may lie lower. It isn't known whether the defect can turn positive.", "Counting from the valence-band top, the study from r²SCAN's energies, in the same gap, has (0/−1) not settled; (−1/−2) not settled; (−2/−5) unsettled at 0.27 eV; (−5/−6) at 1.17 eV. That study's energy at a charge of −5 isn't plain r²SCAN's, whose self-interaction tends to spread a carrier. The trapped hole's energy is taken from its orbital, as calculated in the same structure without that carrier. Not all of that study's levels are settled.", "At a charge of −6, its 6 nearest O (at first 1.93 Å away) move about 0.4 Å outwards. At a charge of −4, its 6 nearest O (at first 1.93 Å away) move by up to 0.4 Å outwards and 0.1 Å inwards, and two O have formed a bond of 1.47 Å. At a charge of −2, one O atom nearby moves 1.3 Å towards the site, and then has 2 O at 1.48 Å.", "In HSE06 some of the charge is in a band at a charge of −5, so that state is left out.", "At a charge of −2, HSE06 leaves a force of 1.4 eV/Å, net of any in the perfect cell, on an atom, so that state might gain up to some tenths of an eV by relaxing. With self-interaction taken out, the study in r²SCAN traps a hole 1.17 eV from the valence-band top, at a charge of −5. Methods can differ by half an eV or more on such a carrier, even on one structure.", "At a charge of −4 or above, the vacancy's holes can bond the anions around it in many ways. So further starting structures brought those anions together, or moved one towards the empty site. The most promising new structures, if any, were also relaxed in r²SCAN, and count where it finds them clearly lower. A still lower one isn't ruled out. At a charge of −6 the correction for the cell's size is 3.7 eV. It takes the charge as a point, and hasn't been tested here at so high a charge, so what rests on that state is less sure than usual.", "These further numbers aren't settled. A state at a charge of −5 isn't counted, since some of the charge is in a band. If it is counted, then by HSE06's own states, at −2, −4, −5 and −6, the metastable (−5/−6) lies 0.59 eV above the valence-band top. The energy of so spread a hole depends on the cell. At its one k-point, the perfect crystal's highest filled level lies 0.01 eV below the valence-band top, and the hole gains up to 0.10 eV by exchange with itself."]}, "run_times": {"this_property": ["Our DFT code, HSE06 single point with band energies (28 atoms, 45 k-points, bands at 3 k-points): 6.4 min on 16 vCPUs (AMD EPYC).", "Our DFT code, r²SCAN single point with band energies (28 atoms, 54 k-points, bands at 4 k-points): 25 s on 4 vCPUs (AMD EPYC).", "Our DFT code, r²SCAN DFPT Γ-point phonons, permittivity and Born charges with their ground state (28 atoms, 96 k-points, further k-points of its own for the field's response): 2.5 min on 16 vCPUs (AMD EPYC).", "pydefect, finite-size charge corrections, 34 runs: 2 to 5 s each on 4 vCPUs, summing to 82 s.", "Its runs, timed or not, include those on the perfect crystal, and the semilocal search for the defect's structures."]}}